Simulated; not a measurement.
{"material": "amorphous Hf₀.₈Be₀.₂O₁.₈ on Si", "family": "amorphous insulators on silicon, germanium and other cubic channels", "design": {"channel": "Si", "host": "Hf", "guest": "Be", "share": 0.2, "nitrogen": 0}, "what": "band alignment of amorphous Hf₀.₈Be₀.₂O₁.₈ and Si(001), as the mean of 10 stacks", "method": "A stack is periodic, with two abrupt interfaces on Si(001), and has no native oxide, interlayer, hydrogen or fixed charge. The insulator has just enough extra anions to take the electrons of the faces' cut bonds. The insulator was melted and quenched between the faces by the learned potential PET-MAD, with every mass set to 25 u, under restraints that keep the channel whole, its back bonds free of anions, the anions apart and the film unpolarised. Then r²SCAN relaxed it for up to about eight steps at one k-point, with the channel's inner planes held, and lined up the two sides by the potentials at their atoms. The insulator's edges are medians over 6 cells of the glass alone, which PET-MAD quenched and r²SCAN relaxed. They are from PBE0 with 1/ε∞ of exact exchange, in one snapshot of PET-MAD's zero-point and 300 K vibrations. The channel's edges are HSE06's at r²SCAN's lattice, with the valence edge raised as spin–orbit coupling raises r²SCAN's. The code is our DFT code, but for the channel's lattice and spin–orbit shift and the glass's ε∞, which are VASP's. The optical permittivity is from r²SCAN in VASP.", "check_against_measurements": {"summary": "This method failed its check, against internal photoemission from one group on 12 channels and photoemission from seven groups on silicon. Between channels, a change in the insulator's conduction edge over the channel's valence edge was 0.68 eV off (root mean square), where 0.5 was allowed and predicting no change gives 0.70. A change of insulator was 0.69 eV off for electrons, against 0.64, and 0.87 for holes, against 0.92. Without silica, both were about twice as far off as predicting no change. Against internal photoemission, the conduction edges of insulators other than silica lay 0.5 eV too low on silicon, on average, and 0.5 eV too high on germanium. Barriers for holes were 0.7 eV too high on average, and Al₂O₃'s and HfO₂'s on silicon 0.9 to 2.3 eV too high. Nine of the alloy channels weren't compared, SiGe among them. The channel's gap, which the barrier for electrons subtracts, is unchecked, as are the density, the permittivity and the bonds.", "properties": {}}, "caveats": ["The potential feels no long-range field, and it sets where the ions near the interface end up, and so the interface's dipole. Melting eight pairs again in r²SCAN moved their mean barriers by up to 0.7 eV, and the standard errors leave that out.", "A stack has a gap if r²SCAN gives it over 0.3 eV at its one k-point. The others are averaged in, and the mean is unsound if they are the majority.", "By our own rule, a cell is partly crystallised if its cations' strongest Bragg peak is over half a perfect crystal's. Glassy ones have 0.15 to 0.4 of it, and some lie between.", "The hybrid's gaps of these glasses can miss those of real films by about 2 eV either way. Silica's is 9.9 eV against a measured 8.9 (Afanas'ev and Stesmans, 2000)."], "against_photoemission": "This very pair wasn't compared. In the check's HfO₂ on Si, the insulator's conduction edge over the channel's valence edge is 0.65 eV below the median of 3 series of measurements (whose values span 0.1 eV), and the barrier for holes is 1.12 eV above the median of 6 series of measurements (whose values span 0.6 eV). In the check's Hf₀.₉Si₀.₁O₂ on Si, the insulator's conduction edge over the channel's valence edge is 0.25 eV below one group's measured value, and the barrier for holes is 0.63 eV above one group's measured value. This design may miss by another amount.", "percent_of_stacks_with_a_gap": 100.0, "channel_gap_ev": 1.117, "values": {"electron_barrier_ev": 1.493, "hole_barrier_ev": 3.652, "insulator_gap_ev": 6.263, "density_g_cm3": 8.361, "optical_permittivity": 3.982}, "standard_errors_of_sampling": {"electron_barrier_ev": 0.098, "hole_barrier_ev": 0.105, "insulator_gap_ev": 0.077, "density_g_cm3": 0.062, "optical_permittivity": 0.046}, "standard_deviation_between_stacks_ev": 0.252, "with_the_glass_edges_from": {"r2scan": {"electron_barrier_ev": 0.902, "hole_barrier_ev": 2.654}, "hse06": {"electron_barrier_ev": 1.301, "hole_barrier_ev": 3.365}, "dielectric_dependent_pbe0_at_rest": {"electron_barrier_ev": 1.692, "hole_barrier_ev": 3.768}}, "partly_crystallised_but_counted_with_the_rest": {"stacks": "0 of 10", "cells_of_the_glass": "0 of 6"}, "definitions": "The barrier for holes is the channel's valence edge less the insulator's, and that for electrons is the insulator's conduction edge less the channel's. By our own rule, the glass's valence edge passes over one filled level for every 20 anions, which in oxides usually puts it 0.2 to 0.7 eV under the highest, and with nitrogen can put it further. Its conduction edge passes over up to as many empty levels that are spread over fewer than ten atoms.", "run_times": ["r²SCAN and HSE06 on the channel's crystal in our DFT code (8 atoms): 26 s on 16 vCPUs (Intel Xeon).", "melt, quench and vibrations of the glass with PET-MAD, 6 runs (98 atoms): 2,570 to 3,251 s each on 4 vCPUs (AMD EPYC).", "r²SCAN relaxation of the glass in our DFT code, 6 runs (98 atoms): 114 to 414 s each on 16 vCPUs (AMD EPYC, Intel Xeon).", "levels of the glass in our DFT code, once with HSE06 and twice with dielectric-dependent PBE0, 6 runs (98 atoms): 385 to 1,327 s each on 16 vCPUs (AMD EPYC, Intel Xeon).", "melt and quench of the insulator on the channel with PET-MAD, 10 runs (216 atoms): 940 to 1,894 s each on 16 vCPUs (AMD EPYC).", "r²SCAN relaxation of the stack in our DFT code, 10 runs (216 atoms): 102 to 387 s each on 16 vCPUs (AMD EPYC, Intel Xeon)."]}